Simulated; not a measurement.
{"formula": "NaTaO3", "space_group": "Pnma", "property": "Seebeck coefficient against doping and temperature", "of": {"carriers": "holes"}, "method": {"name": "Boltzmann equation at a constant relaxation time, on HSE06's bands with spin–orbit coupling, as our own script fitted them to its levels and r²SCAN's", "program": "The DFT code and BoltzTraP2 26.3.1", "known_error": "In our only tests with gaps over 1 eV in r²SCAN, on three oxides and TiCoSb, whose gaps reach 2.2 eV, it fell short of all 14 measured coefficients, typically by a third."}, "notes": ["BoltzTraP2 interpolated the bands from 341 k-points that symmetry leaves distinct, and misses further points near the edges by about 1 meV.", "Each mass is that of one parabolic band with as many holes and the same conductivity or Seebeck coefficient.", "The values without an axis are for grains of all orientations side by side.", "While one sign of carrier conducts, the coefficient depends on how the relaxation time changes with energy, and not on its length. The second set of values has scattering in proportion to the density of states, which in doped crystals missed measurements by more, nearly always falling short, and sometimes had the wrong sign.", "Doping only moves the Fermi level in the static crystal's bands, which is crude at 10²¹ per cm³. Phonon drag and polarons are left out, and whether the crystal can be so doped or so heated isn't calculated.", "The remaining notes are on the crystal's structure and ground state.", "In a wide-gap oxide of Ti, V, Nb, Ta, Mo or W, the gap in r²SCAN is typically 0 to 15% below the measured edge of absorption, by our tests.", "With spin–orbit coupling a gap in r²SCAN is usually too narrow, so it needn't be nearer the real one than the gap without."], "caution": "Some of these results are doubtful; see the notes after them.", "values": {"net_doping_per_cm3": [1e+18, 1e+19, 1e+20, 1e+21], "seebeck_coefficient_microvolt_per_K": {"300 K": [808, 610, 412, 221], "600 K": [878, 680, 482, 284], "900 K": [907, 708, 510, 311]}, "seebeck_coefficient_with_scattering_by_density_of_states_microvolt_per_K": {"300 K": [755, 557, 362, 189], "600 K": [859, 661, 463, 269], "900 K": [895, 697, 499, 301]}, "seebeck_coefficient_by_axis_microvolt_per_K": {"a": {"300 K": [814, 616, 418, 227], "600 K": [882, 684, 486, 287], "900 K": [910, 711, 513, 314]}, "b": {"300 K": [789, 591, 394, 205], "600 K": [867, 669, 471, 274], "900 K": [901, 703, 505, 306]}, "c": {"300 K": [830, 632, 434, 237], "600 K": [887, 689, 490, 291], "900 K": [909, 711, 513, 313]}}, "conductivity_over_relaxation_time_1e18_per_ohm_m_s": {"300 K": [0.0061, 0.061, 0.62, 6.4], "600 K": [0.0069, 0.069, 0.69, 7.0], "900 K": [0.007, 0.07, 0.7, 7.1]}, "conductivity_over_relaxation_time_by_axis_1e18_per_ohm_m_s": {"a": {"300 K": [0.0058, 0.058, 0.58, 6.1], "600 K": [0.0067, 0.067, 0.67, 6.8], "900 K": [0.007, 0.07, 0.7, 7.0]}, "b": {"300 K": [0.0076, 0.076, 0.76, 7.5], "600 K": [0.0074, 0.074, 0.74, 7.4], "900 K": [0.0073, 0.073, 0.73, 7.3]}, "c": {"300 K": [0.0051, 0.051, 0.52, 5.7], "600 K": [0.0064, 0.064, 0.65, 6.6], "900 K": [0.0068, 0.068, 0.68, 6.8]}}, "fermi_level_below_the_valence_band_top_eV": {"300 K": [-0.17, -0.11, -0.05, 0.02], "600 K": [-0.4, -0.28, -0.16, -0.03], "900 K": [-0.64, -0.46, -0.28, -0.09]}, "conductivity_mass_in_electron_masses": {"300 K": [4.6, 4.6, 4.6, 4.4], "600 K": [4.1, 4.1, 4.1, 4.0], "900 K": [4.0, 4.0, 4.0, 4.0]}, "seebeck_mass_in_electron_masses": {"300 K": [11, 11, 11, 12], "600 K": [9.8, 9.9, 9.8, 9.6], "900 K": [8.2, 8.2, 8.2, 8.0]}, "highest_power_factor_over_relaxation_time_1e10_W_per_m_K2_s": {"300 K": 31, "600 K": 56, "900 K": 68}, "doping_at_that_power_factor_per_cm3": {"300 K": 1e+21, "600 K": 1e+21, "900 K": 1e+21}, "seebeck_coefficient_at_that_power_factor_microvolt_per_K": {"300 K": 221, "600 K": 284, "900 K": 311}, "gap_of_these_bands_eV": 4.11}, "structure": {"cell": {"a": 5.522, "b": 7.77, "c": 5.455}, "sites": [["Na", "4c", 0.0258, 0.25, 0.5047], ["Ta", "4a", 0, 0, 0], ["O", "4c", -0.0139, 0.25, 0.0693], ["O", "8d", 0.2129, 0.5355, 0.2881]], "relaxed_in": "r²SCAN", "starting_structure": "a measured one from the Crystallography Open Database"}, "ground_state": {"method": "r²SCAN", "program": "dft", "energy_above_hull_meV_per_atom": 0, "magnetic_order": "none"}, "notes_on_the_results": {"notes": ["The bands are r²SCAN's, corrected by a fit to HSE06's own levels at 38 k-points. Near the edges the fit misses a point that is left out of it by about 2 meV, on average.", "The bands have a gap of 4.11 eV, against a gap of 3.12 eV in r²SCAN with spin–orbit coupling.", "Within 0.3 eV of their top, the valence bands have maxima at Γ (one valley), at a point near k = (0, 0.25, 0) (2 valleys, 0.09 eV lower) and at a point near k = (0.03, 0.12, 0.14) (2 valleys, 0.20 eV lower). Here k is in the reciprocal axes of the conventional cell. Valleys with a barrier of under 15 meV between them count as one.", "The highest power factor is sought among the dopings of 10¹⁷ to 10²¹ per cm³ that give the coefficient the carriers' own sign, and leave the Fermi level within 0.5 eV of the gap. At 300, 600 and 900 K it is still rising at one of those limits."]}, "run_times": {"this_property": ["r²SCAN+SOC single point with band energies, 8 runs (20 atoms, 36 k-points): from 9 s (bands at 4 k-points) to 32 s (bands at 66 k-points) on 16 vCPUs (AMD EPYC), summing to 3.0 min.", "Gaussian-process model of a hybrid's correction to the bands, 3 runs: 3 to 5 s each on 4 vCPUs, summing to 11 s.", "HSE06+SOC single point with band energies, 4 runs (20 atoms, 3×3×3 k-mesh, light settings): from 53 s (bands at 6 k-points) to 66 s (bands at 9 k-points) on 32 vCPUs (AMD EPYC), summing to 4.1 min.", "BoltzTraP2, band interpolation and Boltzmann transport (20 atoms, 18 bands, 341 irreducible k-points): 10 s on 4 vCPUs (Intel Xeon).", "BoltzTraP2, band interpolation and search for valleys (20 atoms, 18 bands, 341 irreducible k-points): 4 s on 4 vCPUs (Intel Xeon).", "Together these used 3.0 vCPU-hours."]}}